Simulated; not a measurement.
{"formula": "Mn3Ni3Sn2", "space_group": "R3m", "property": "Mössbauer parameters", "of": {"nucleus": "119Sn"}, "method": {"name": "r²SCAN", "program": "dft", "known_error": "In our tests its isomer shifts missed 27 measured ones by 0.12 mm/s on average, and its splittings were typically a quarter off, and too large for tin(II)."}, "notes": ["The parameters are for atoms at rest. Velocities are for the γ ray of 23.87 keV. The splitting has the sign of eQVzz, for the excited level's tabulated quadrupole moment Q of −132 mb (Stone, IAEA, INDC(NDS)-0833, 2021). A site's number counts its element's sites in the structure's order.", "The hyperfine field rests on the calculated magnetic order, leaves out its orbital and dipolar parts, and isn't given as a value. At Sb in Pd₂MnSb it was 15% too large (Phys. Rev. C 13, OSTI 7362589).", "The isomer shift is against CaSnO₃ or SnO₂, from the density at the nucleus by a straight line that is fitted to the measured shifts of 27 sites. How well it ranks similar crystals hasn't been tested.", "Spin–orbit coupling is left out, which can move the gradients at and beside Sn. In our tests it moved some heavy elements' by next to nothing, and Bi's in Bi₂Se₃ by over half.", "The gradients are those of the magnetic state, whose order, uneven filling of the orbitals or slight distortion can give a site a gradient or an asymmetry that the structure's symmetry forbids.", "The remaining notes are on the crystal's structure and ground state.", "r²SCAN can give a metal moments that are too large, or that the real one lacks, and can choose the wrong order.", "r²SCAN's large moments on Mn made several metals' volumes over 5% too large in our tests."], "values": {"sites": {"Sn1": {"isomer_shift_mm_per_s": 1.3, "quadrupole_splitting_mm_per_s": 0.13, "Vzz_1e21_V_per_m2": -1.54, "asymmetry": 0, "Vzz_axis": "along c (along its bonds to Mn and Ni)", "contact_hyperfine_field_T": null}, "Sn2": {"isomer_shift_mm_per_s": 1.38, "quadrupole_splitting_mm_per_s": -0.26, "Vzz_1e21_V_per_m2": 3.19, "asymmetry": 0, "Vzz_axis": "along c (towards a neighbouring Ni)", "contact_hyperfine_field_T": null}}, "mean_isomer_shift_mm_per_s": 1.34}, "structure": {"cell": {"a": 4.32, "c": 21.105}, "sites": [["Mn", "3a", 0, 0, 0], ["Mn", "3a", 0, 0, 0.1299], ["Mn", "3a", 0, 0, 0.5059], ["Ni", "3a", 0, 0, 0.383], ["Ni", "3a", 0, 0, 0.624], ["Ni", "3a", 0, 0, 0.8745], ["Sn", "3a", 0, 0, 0.2579], ["Sn", "3a", 0, 0, 0.7474]], "relaxed_in": "r²SCAN", "starting_structure": "a calculated one from the Alexandria database"}, "ground_state": {"method": "r²SCAN", "program": "dft", "energy_above_hull_meV_per_atom": 45, "magnetic_order": "antiferromagnetic"}, "notes_on_the_results": {"notes": ["At Sn1 the calculation gives a contact hyperfine field of size 17.1 T.", "At Sn2 the calculation gives a contact hyperfine field of size 56.8 T.", "By Löwdin's projections, Sn1's valence shell holds 1.46 s and 3.49 p electrons, of which the p orbital along the axis of Vzz holds 1.18 electrons, and the two across it 1.15 each on average; Sn2's valence shell holds 1.46 s and 3.54 p electrons, of which the p orbital along the axis of Vzz holds 1.16 electrons, and the two across it 1.19 each on average. These counts move charge from anions to cations, so they compare only between sites with like neighbours, and to about 0.03 electron. In our tests an imbalance of under 0.2 electron followed the gradient poorly. In a few test crystals an s electron was worth about +3.6 mm/s of shift, and a p electron −0.4."]}, "run_times": {"this_property": ["r²SCAN single point with electric field gradients, 2 runs (16 atoms, spin-polarised): 40 s (432 k-points) and 73 s (1,024 k-points) on 16 vCPUs (AMD EPYC).", "r²SCAN single point (16 atoms, 432 k-points, spin-polarised): 53 s on 16 vCPUs (AMD EPYC).", "Together these used 44 vCPU-minutes."]}}